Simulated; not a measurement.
{"formula": "CoGaSn", "space_group": "F-43m", "property": "Bader charges", "method": {"name": "r²SCAN, with Bader's analysis of the density", "program": "our DFT code", "known_error": "In our tests on over 100 crystals, our DFT code's and VASP's mean charges of an element differed by 0.01 e in the median, and by about 0.3 e at most, in perchlorates, where our DFT code's match a calculation with all the electrons."}, "notes": ["A Bader charge is not an oxidation state: in a salt it's usually smaller, and in an alloy it also counts how the atoms share the space.", "Our own script averages the atoms' charges, and gives any maximum of the density on a bond between two like atoms of a non-metal or metalloid to those atoms.", "Electrons between the atoms, as in an electride, count as an atom's unless the density has a maximum there.", "The values leave out spin–orbit coupling.", "The remaining notes are on the crystal's structure and ground state.", "r²SCAN puts the magnetic metals Cr, Fe and Co too low in energy beside many of their compounds, so one that has been made can seem unstable, most of all where that element is among its competing phases. r²SCAN puts grey tin, the reference for Sn, about 0.1 eV per atom too far below white tin, the metal (against the real difference in Mehl et al., arXiv:2010.07168). So a metal's formation energy can be about 0.1 eV too high for each Sn atom, as our fit to measured intermetallics also finds, with a wide scatter. That changes its energy above the hull only where elemental Sn is a competing phase."], "values": {"mean_charges_e": {"Co": -0.59, "Ga": 0.24, "Sn": 0.35}, "mean_basin_volumes_Å3": {"Co": 14.6, "Ga": 15.8, "Sn": 20.3}}, "structure": {"cell": {"a": 5.877}, "sites": [["Co", "4a", 0, 0, 0], ["Ga", "4c", 0.25, 0.25, 0.25], ["Sn", "4d", 0.75, 0.75, 0.75]], "relaxed_in": "r²SCAN", "starting_structure": "a calculated one from the Open Quantum Materials Database"}, "ground_state": {"method": "r²SCAN", "program": "our DFT code", "energy_above_hull_meV_per_atom": 127, "magnetic_order": "none"}, "run_times": {"this_property": ["Our DFT code, r²SCAN single point with Bader charges (3 atoms, 16×16×16 k-mesh): 12 s on 4 vCPUs (AMD EPYC)."]}}